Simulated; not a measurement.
{"formula": "SrAg3Pd4O12", "space_group": "Im-3", "property": "a calculation that gave no result", "of": {"calculation": "magnetocrystalline anisotropy", "settings": {"functional": "r2SCAN", "self-consistent": false}}, "method": {"name": "magnetocrystalline anisotropy, for the crystal as relaxed in r²SCAN", "program": "dft"}, "notes": ["The remaining notes are on the crystal's structure and ground state.", "Without a U, r²SCAN can turn an insulating oxide or halide with moments into a metal.", "r²SCAN can give a metal moments that are too large, or that the real one lacks, and can choose the wrong order."], "structure": {"cell": {"a": 7.693}, "sites": [["Ag", "6b", 0, 0.5, 0.5], ["Sr", "2a", 0, 0, 0], ["Pd", "8c", 0.25, 0.25, 0.25], ["O", "24g", 0, 0.1774, 0.3031]], "relaxed_in": "r²SCAN", "starting_structure": "a calculated one from the Open Quantum Materials Database"}, "ground_state": {"method": "r²SCAN", "program": "dft", "energy_above_hull_meV_per_atom": 30, "magnetic_order": "ferromagnetic", "kind_of_order_is_decided_in_this_method": false}, "notes_on_the_results": {"notes": ["No orbital moments are given, since its moments vanish in this functional. By its cubic symmetry the crystal has no anisotropy of second order."]}, "run_times": {"this_calculation": ["r²SCAN single point with force-theorem magnetic anisotropy, stopped by an error, 3 runs (20 atoms, 6×6×6 k-mesh, spin-polarised): 28 s to 2.4 min each on 16 vCPUs, summing to 3.4 min."]}}